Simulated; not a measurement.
{"formula": "CaHg", "space_group": "Pm-3m", "property": "orbital make-up of the electronic states", "method": {"name": "r²SCAN, with Löwdin's projections of the states", "program": "our DFT code", "known_error": "In our tests on 61 crystals, our DFT code and VASP agreed within 0.05 eV on a centre and 1 point on a share nine times in ten, but another choice of orbitals often changes a share by 10 to 60% of itself, and typically moves a centre by 0.1 eV, or by 0.3 for an early metal's d and 0.7 for a metal's p."}, "notes": ["Our DFT code projects the states on free atoms' orbitals, made orthogonal by Löwdin's method, and our own script averages over energy, so counts and shares are approximate.", "A shell's centre is the mean energy of the middle 80% of its filled states, over all its element's atoms, and its marks are the means around their 10% and 90% points. Its count includes its share of the bonds, so a formally empty shell has one too.", "Energies are from the Fermi level, and states are counted down to −17 eV. A shell may have gaps between its marks, so its centre is a mean and needn't be a level. Weight in a distant band can pull a mark far out, and the centre too.", "Densities of states are of both spins, and are converged to about 5%, except beside narrow peaks and in dips. Those at the Fermi level are averaged over about 0.1 eV, so beside a steep edge they take in its tail.", "The empty d shell of Ca is projected on for the shares, and not for the counts.", "The d shell of Ca is wide enough to take in part of the neighbours' states, so its weight at the Fermi level can be too high.", "These states are calculated without spin–orbit coupling, which would split Hg 5d."], "caution": "Some of these results are doubtful; see the notes after them.", "values": {"filled_shells": {"Hg 5d": {"electrons_per_atom": 10.0, "centre_eV": -7.56, "lower_mark_eV": -7.8, "upper_mark_eV": -7.3}}, "states_at_the_fermi_level_per_eV_per_atom": 0.54, "mean_states_per_eV_per_atom_in_ranges_from_the_fermi_level": {"−1.5 to 0 eV": 0.55, "−0.3 to 0 eV": 0.57, "0 to 0.3 eV": 0.52, "0 to 1.5 eV": 0.48}, "shares_at_the_fermi_level_percent": {"Ca 3d": 49, "Hg 5d": 1, "the rest": 50}, "states_at_the_fermi_level_per_eV_per_atom_of_its_element": {"Ca 3d": 0.54, "Hg 5d": 0.013}}, "structure": {"cell": {"a": 3.755}, "sites": [["Ca", "1a", 0, 0, 0], ["Hg", "1b", 0.5, 0.5, 0.5]], "relaxed_in": "r²SCAN", "starting_structure": "a calculated one from the Materials Project"}, "ground_state": {"method": "r²SCAN", "program": "our DFT code", "energy_above_hull_meV_per_atom": 0, "magnetic_order": "none"}, "notes_on_the_results": {"notes": ["Within 1.5 eV of the Fermi level the density of states, per eV and atom and averaged over about 0.1 eV, is highest (1.00) at −0.65 eV. It stays above half of that from −0.88 to +0.28 eV. Within 1.5 eV of the Fermi level it is lowest (0.25) at the lower end of that range.", "The rest of the states lies in shells that aren't named, such as most elements' outer s, or in no orbital, as between the atoms. At the Fermi level it is so large that the named shells are a poor description. Most metals' empty p shells aren't projected on, so their neighbours' counts and shares take in part of that weight.", "The remaining notes are on the crystal's structure and ground state.", "Learned potentials relaxed some other structures of this formula and put them higher, and DFT didn't calculate them, so one may still be lower."]}, "run_times": {"this_property": ["Our DFT code, r²SCAN single point with density of states, 2 runs (2 atoms, 10×10×10 k-mesh, 18×18×18 k-mesh for the density of states): 5 to 6 s each on 4 vCPUs (AMD EPYC).", "Of these, the runs added for the analysis of the shells (methods run: r²SCAN) used 24 vCPU-seconds.", "Of these, the runs added for the analysis of the Fermi level (methods run: r²SCAN) used 20 vCPU-seconds.", "A calculation may also rest on runs that weren't added for it."]}}